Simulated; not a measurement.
{"formula": "RhAl6Si2", "space_group": "P-62m", "property": "electric field gradients and quadrupole couplings", "method": {"name": "r²SCAN", "program": "dft", "known_error": "In our tests on 74 crystals, 83 quadrupole couplings of various elements lay typically 10% from the measured ones, and within 25% four times in five, though small ones can be far off."}, "notes": ["The gradients are for atoms at rest. Vzz is the tensor's principal value of largest size. A coupling is the size of eQVzz/h, for the isotope's tabulated quadrupole moment Q (Stone, IAEA, INDC(NDS)-0833, 2021). A site's number counts its element's sites in the structure's order."], "caution": "Some of these results are doubtful; see the notes after them.", "values": {"sites": {"Rh": {"Vzz_1e21_V_per_m2": 7.64, "asymmetry": 0.0}, "Al1": {"Vzz_1e21_V_per_m2": -2.78, "asymmetry": 0.39, "Vzz_axis": "at right angles to c (towards a neighbouring Rh)", "isotope": "27Al", "quadrupole_coupling_size_MHz": 9.87, "highest_NQR_line_MHz": 2.88}, "Al2": {"Vzz_1e21_V_per_m2": 1.01, "asymmetry": 0.58, "Vzz_axis": "at right angles to c", "isotope": "27Al", "quadrupole_coupling_size_MHz": 3.58, "highest_NQR_line_MHz": 1.02}, "Si": {"Vzz_1e21_V_per_m2": 1.32, "asymmetry": 0.0}}}, "structure": {"cell": {"a": 6.65, "c": 3.709}, "sites": [["Rh", "1a", 0, 0, 0], ["Al", "3f", 0.3852, 0, 0], ["Al", "3g", 0.7433, 0, 0.5], ["Si", "2d", "1/3", "2/3", 0.5]], "relaxed_in": "r²SCAN", "starting_structure": "a calculated one from the Alexandria database"}, "ground_state": {"method": "r²SCAN", "program": "dft", "energy_above_hull_meV_per_atom": 70, "magnetic_order": "none"}, "notes_on_the_results": {"notes": ["By Löwdin's projections, Al1's p orbital along the axis of Vzz holds 0.72 electrons, and the two across it 0.56 each on average; Al2's p orbital along the axis of Vzz holds 0.63 electrons, and the two across it 0.71 each on average. These counts move charge from anions to cations, so they compare only between sites with like neighbours, and to about 0.03 electron. In our tests an imbalance of under 0.2 electron followed the gradient poorly.", "At Rh and Si, a coarser mesh of k-points may change the gradient by up to a quarter, or by 0.04 × 10²¹ V/m² where it is small."]}, "run_times": {"this_property": ["r²SCAN single point with electric field gradients (9 atoms, 3,234 k-points): 8 s on 16 vCPUs (AMD EPYC).", "r²SCAN single point with electric field gradients (9 atoms, 1,700 k-points): 16 s on 4 vCPUs (AMD EPYC).", "r²SCAN single point (9 atoms, 832 k-points): 14 s on 4 vCPUs (AMD EPYC).", "Together these used 4.1 vCPU-minutes."]}}